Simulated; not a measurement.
{"formula": "La5Co2Cu", "space_group": "I4/mcm", "property": "altermagnetism and spin splitting", "method": {"name": "r²SCAN", "program": "dft", "known_error": "Its classing of a given order agreed with a second analysis for all 137 antiferromagnets in our tests, so it is as sure as the calculated order and structure."}, "notes": ["The remaining notes are on the crystal's structure and ground state.", "r²SCAN puts the magnetic metals Cr, Fe and Co too low in energy beside many of their compounds, so one that has been made can seem unstable, most of all where that element is among its competing phases.", "r²SCAN can give a metal moments that are too large, or that the real one lacks, and can choose the wrong order."], "caution": "The crystal's structure or ground state is in some doubt; see the notes after the results.", "structure": {"cell": {"a": 7.911, "c": 13.351}, "sites": [["La", "4c", 0, 0, 0], ["La", "16l", 0.1614, 0.6614, 0.1363], ["Co", "8h", 0.3709, 0.8709, 0], ["Cu", "4a", 0, 0, 0.25]], "relaxed_in": "r²SCAN", "starting_structure": "a calculated one from the Alexandria database"}, "values": {"is_altermagnet": false, "largest_spin_moment_within_a_sphere_μB": 0.98, "best_other_order_less_best_altermagnet_meV_per_magnetic_atom": -4.3}, "ground_state": {"method": "r²SCAN", "program": "dft", "energy_above_hull_meV_per_atom": 99, "magnetic_order": "antiferromagnetic"}, "notes_on_the_results": {"notes": ["In the calculated order, spins are parallel out to 2.89 Å, and opposed in half of the Co–Co pairs at 4.39 Å and in all at 6.21 Å. The real crystal's pattern can be another.", "It isn't an altermagnet, since a translation takes one spin's atoms to the other's, which makes the two spins' bands the same at every k-point. Of the orders that were searched, the best altermagnet lies 4.3 meV per Co higher. That compares the best order of each sort on the structure and k-points of the search's rougher runs, and so leaves out what each gains by relaxing.", "The remaining notes are on the crystal's structure and ground state.", "In its magnetic order, a distortion strains the crystal by up to 1.3% and shifts atoms by up to 0.02 Å, which is averaged out in the structure that is given."]}}